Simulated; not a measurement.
{"formula": "Y2NiAuC", "space_group": "P4/mmm", "property": "Bader charges", "method": {"name": "r²SCAN, with Bader's analysis of the density", "program": "our DFT code", "known_error": "In our tests on over 100 crystals, our DFT code's and VASP's mean charges of an element differed by 0.01 e in the median, and by about 0.3 e at most, in perchlorates, where our DFT code's match a calculation with all the electrons."}, "notes": ["A Bader charge is not an oxidation state: in a salt it's usually smaller, and in an alloy it also counts how the atoms share the space.", "Our own script averages the atoms' charges, and gives any maximum of the density on a bond between two like atoms of a non-metal or metalloid to those atoms.", "Electrons between the atoms, as in an electride, count as an atom's unless the density has a maximum there.", "The values leave out spin–orbit coupling."], "values": {"mean_charges_e": {"Y": 1.76, "Ni": -0.19, "Au": -1.69, "C": -1.65}, "mean_basin_volumes_Å3": {"Y": 15.0, "Ni": 16.3, "Au": 31.0, "C": 13.7}}, "structure": {"cell": {"a": 4.995, "c": 3.651}, "sites": [["Y", "2e", 0, 0.5, 0.5], ["Ni", "1a", 0, 0, 0], ["Au", "1c", 0.5, 0.5, 0], ["C", "1b", 0, 0, 0.5]], "relaxed_in": "r²SCAN", "starting_structure": "a calculated one from the Alexandria database"}, "ground_state": {"method": "r²SCAN", "program": "our DFT code", "energy_above_hull_meV_per_atom": 42, "magnetic_order": "none"}, "run_times": {"this_property": ["Our DFT code, r²SCAN single point with Bader charges (5 atoms, 900 k-points): 14 s on 4 vCPUs (AMD EPYC)."]}}